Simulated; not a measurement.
{"formula": "ZrIn", "space_group": "I4_1/amd", "property": "optical response and colour of a metal", "method": {"name": "r²SCAN", "program": "dft", "known_error": "In our tests on 21 metals, its reflectance near 633 nm missed the measured one by 4 percentage points in the median, but by 19 to 28 in copper, TiN and AuAl₂, and in an earlier test by 38 in VN."}, "notes": ["The spectrum is that of independent particles, without local fields or spin–orbit coupling. The free electrons' damping isn't calculated, but taken as 0.1 eV. The transitions between bands are smeared by 0.1 eV, and their lifetimes, which would smooth peaks and dips, are left out.", "A reflectance is a flat surface's at normal incidence, and the colour is that of its mirror reflection in daylight. They and ε are means over polarisations. The film is free-standing and has that mean ε, and the sunlight is AM1.5G. The sphere is far smaller than the wavelength, and a value for a range is a mean over photon energy.", "The lowest plasmon is taken as the first energy at which ε₁ rises through zero with an ε₂ under 2, or under 5 if that zero is sharp. The strongest peak of energy loss can lie far higher. Over 8 eV ε₁ often grazes zero, so the plasmon can be many eV wide, and another zero could have counted. Its energy hasn't been tested against measurement."], "caution": "The crystal's structure or ground state is in some doubt; see the notes after the results.", "values": {"unscreened_plasma_energy_of_free_electrons_eV": 2.74, "least_unscreened_plasma_energy_over_polarisations_eV": 2.52, "polarisation_of_plasmon_and_onset": "along c", "lowest_plasmon_eV": 14.13, "interband_onset_eV": null, "reflectance_percent": {"450 nm": 49, "550 nm": 48, "633 nm": 53, "650 nm": 53}, "permittivity_at_633_nm": {"ε1": 2.5, "ε2": 20}, "interband_ε2": {"0.5 eV": 40, "0.75 eV": 31, "1 eV": 31, "1.25 eV": 28, "1.5 eV": 26, "2 eV": 19, "3 eV": 14, "5 eV": 9.4}, "colour_CIELAB": {"L*": 75, "a*": 4, "b*": 0, "C*": 4}, "sunlight_absorbed_by_an_opaque_piece_percent": 47, "daylight_through_a_10_nm_film_percent": 26, "width_of_hyperbolic_range_eV": 0.0, "absorption_of_a_small_sphere_in_water_um2_per_um3": {"400 to 700 nm": 14, "700 to 1350 nm": 4.7}, "mean_interband_ε2_from_800_to_2500_nm": 31}, "structure": {"origin_choice": 2, "cell": {"a": 4.256, "c": 9.925}, "sites": [["Zr", "4a", 0, 0.75, 0.125], ["In", "4b", 0, 0.25, 0.375]], "relaxed_in": "r²SCAN", "starting_structure": "a calculated one from the Alexandria database"}, "ground_state": {"method": "r²SCAN", "program": "dft", "energy_above_hull_meV_per_atom": 43, "magnetic_order": "none"}, "notes_on_the_results": {"notes": ["The free electrons' plasma energy is 2.74 eV (2.5 across c and 3.1 along c). The plasmon is given for light polarised along c, where the crystal conducts best. That polarisation's ε₁ first rises through zero at 0.60 eV, but with an ε₂ of 41 that is too damped to count as a plasmon. The lowest zero that is sharp, or has little loss, is the plasmon at 14.13 eV.", "For light polarised along c, the ε₂ of the transitions between bands is already over 1 at 0.3 eV, the lowest energy that is looked at, so no onset is given. A clear window, in which it stays under 1 just above the plasmon, is looked for only where the plasmon lies under 5 eV.", "At 633 nm, by axis, ε is 5.9 + 21i across c and −4.3 + 18i along c. Depending on the polarisation, it reflects 51% across c and 57% along c, a contrast of 7 points by the unrounded values.", "The absorption of a small sphere of it in water has no strong, clear peak between 0.5 and 5 eV, but rises to 55 μm² per μm³ by 5 eV. The sphere's plasmon needs ε₁ near −3.5 and a small ε₂.", "From 1.39 eV to 2.21 eV, ε₁ is negative for one polarisation and positive for another, and that is the widest of several such stretches. But to count as hyperbolic it has to be larger in size than ε₂ in both, and no such range is 0.05 eV wide. Within that stretch it comes nearest at 2.00 eV, where ε is 5.5 + 21i across c and −4.1 + 17i along c.", "The remaining notes are on the crystal's structure and ground state.", "The crystal lies 43 meV per atom above another structure of this formula, one from the Materials Project in space group P4/mmm."]}, "run_times": {"this_property": ["r²SCAN single point with independent-particle optics (4 atoms, 600 k-points, 62 bands, k·p interpolation between the k-points): 31 s on 4 vCPUs (AMD EPYC)."]}}